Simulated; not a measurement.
{"what": "The passage of one Re atom through monolayer 1H-TaS₂ with one S vacancy in the upper face.", "series": ["Metals through monolayer 1H-TaS₂ with one S vacancy in the upper face (the metal changes)", "Re through openings in monolayer 1H-TaS₂ (the opening changes)", "Re through sheets with one chalcogen vacancy in the upper face (the sheet changes)"], "method": "Plane-wave PAW DFT in our DFT code, with a smooth cutoff about 420 eV, Gaussian smearing of 0.1 eV, a dipole correction and a search for lower electronic states at each minimum and top. Structures, and every value that names no other method, are from rev-vdW-DF2 on a shifted 2×2 k-mesh, at its own lattice constant. The values of r²SCAN+rVV10, RPBE are single points at those structures, and not their own minima or saddles. RPBE has no dispersion. In our tests r²SCAN+rVV10 made cells of this sheet magnetic with no guest, which is probably false and makes that method's values noisy. Each value under energies includes the change that rev-vdW-DF2 gave on a shifted 4×4 k-mesh. The periodic cell is neutral, with one guest, and the sheet free-standing, with no substrate, metal film or field. Energies are static, with no zero-point or thermal terms, and with collinear spin and no spin–orbit coupling.", "search": "The learned potential PET-MAD-S 1.6 proposed the structures: it dropped the atom on up to ten spots of each face (or of one, where they're alike) and put it at 16 random places in the sheet, all within 2.5 Å of the defect's middle, and relaxed 15 ways through, of which 2 had their minima relaxed in DFT. The minima and tops given here were then relaxed in rev-vdW-DF2, with every atom free and the cell fixed, the tops by a climbing elastic band. The atom was also dropped into the widest channel in rev-vdW-DF2 itself. The path is the lowest over all those hops, which may be joined through copies by symmetry. Hops that looked far lower than the highest weren't climbed. No path was tried on which the atom stays behind in place of one of the sheet's, so a lower route may exist. The landings and the path were chosen on the coarser k-mesh. In choosing the deepest minimum, two more within 0.15 eV of the lowest were also compared on the finer one.", "lab_check": "The barriers are unchecked, as we found no measured one for a metal's passage through a known opening. Against related measurements, mostly on supported sheets or bulk crystals, r²SCAN+rVV10 missed two of our marks. Taking a top under the free atom's energy plus 0.3 eV as passable, it gave 4 of 5 reported outcomes (3 of them inferred with DFT's help), but not the only one that was blocked, Au at bilayer silica. For K on graphene it gave a binding 46% (0.46 eV) stronger, and a height just over 7% lower, than those on graphite, against marks of 25% and 7%. It met our marks on 6 bond lengths in graphene's holes (1.2% off on average; 4 are EXAFS fits of N-doped carbon powders) and on adatoms' sites and magnetism (5 of 6 right, but not Co's site).", "known_errors": "The search can miss a lower path or minimum. A second one, with other random starts and twice the effort, moved 5 of 58 random cases' barriers by over 0.1 eV: one down by 0.4 eV (53%), and four up by 8 to 14%. Another learned potential led DFT to a barrier over 0.1 eV lower in 2 of 27 (by 4 to 5%), and to such a deeper minimum in 1 of 28 (by 7% of its binding). Cells about twice as large moved 10 barriers by 0.05 eV on average (1.5% of their mean, but 45% of the smallest), and their binding energies by up to 7%, though the cases that depend most on the k-mesh weren't among them. In 4 cases VASP, on the same structures, differed by up to 0.02 eV in the barrier (at most 8%) and up to 0.13 eV in the binding energy (29% of that one).", "definitions": "A minimum counts if the guest has pulled none of the sheet's atoms from its place and lies within 3.3 Å of the defect's axis, or else only where no other was found. A landing is the lowest such one that an atom dropped from that side relaxed into, which can lie within the sheet, or at which the proposed paths stopped at over 2.1 Å from the middle on that side, if the way from there has the same top. A barrier is the path's top over that landing, so it leaves out the energy to get away again afterwards. The binding energy is the free atom's and the empty sheet's, less that of the deepest minimum that counts, which needn't lie on the path. A height is over the sheet's middle plane, as that lies about the atom. The solid metal is hcp Re.", "empty_sheet": {"cell": "Ta16S31", "unstrained_lattice_constant_A": 3.325, "faces_are_alike": false, "widest_straight_channel_radius_to_the_nuclei_A": 1.9, "cell_moment_muB": {"rev-vdW-DF2": 0.0, "r²SCAN+rVV10": 0.07, "RPBE": 0.0}, "work_function_of_the_upper_face_eV": 5.92, "about": "This is the lowest form that was found from starts near the plain cut. One whose atoms have hopped to other sites could be lower.", "largest_move_as_the_opening_relaxed_A": 0.66}, "free_atom_moment_muB": {"rev-vdW-DF2": 5.0, "r²SCAN+rVV10": 5.0, "RPBE": 5.0}, "energies": {"barrier_from_above_eV": {"rev-vdW-DF2": 2.17, "r²SCAN+rVV10": 2.24, "RPBE": 2.18}, "barrier_from_below_eV": {"rev-vdW-DF2": 2.28, "r²SCAN+rVV10": 2.43, "RPBE": 2.18}, "binding_energy_eV": {"rev-vdW-DF2": 5.64, "r²SCAN+rVV10": 5.32, "RPBE": 4.53}, "top_over_the_free_atom_eV": {"rev-vdW-DF2": -3.36, "r²SCAN+rVV10": -2.89, "RPBE": -2.35}, "deepest_minimum_over_the_solid_metal_eV": {"rev-vdW-DF2": 2.44}, "top_over_the_solid_metal_eV": {"rev-vdW-DF2": 4.73}}, "agreement": {"barrier_from_above": "The 3 functionals span 0.07 eV (3% of rev-vdW-DF2's value), and agree on the sign.", "binding_energy": "The 3 functionals span 1.11 eV (20% of rev-vdW-DF2's value), and agree on the sign.", "top_over_the_free_atom": "The 3 functionals span 1.01 eV (30% of rev-vdW-DF2's value), and agree on the sign."}, "rates": {"about": "log₁₀ of the passages a second of an atom at the upper landing, by Arrhenius's law with an assumed, and not calculated, attempt frequency of 10¹³ per second. It leaves out getting away on the far side, and the atom's leaving by easier ways.", "at_100_C": {"rev-vdW-DF2": -16.3, "r²SCAN+rVV10": -17.3, "RPBE": -16.4, "spread_in_decades": 0.9}, "at_400_C": {"rev-vdW-DF2": -3.2, "r²SCAN+rVV10": -3.8, "RPBE": -3.3, "spread_in_decades": 0.5}}, "landing_from_above": {"height_A": 1.71, "nearest_neighbours_A": {"S": [2.39, 2.5, 2.76], "Ta": [2.47, 2.64, 3.02, 3.36]}, "guest_hirshfeld_moment_muB": 0.0, "guest_bader_charge_e": -0.06, "largest_move_of_a_sheet_atom_A": 0.93, "cell_moment_muB": {"rev-vdW-DF2": 0.0, "r²SCAN+rVV10": 0.39, "RPBE": 0.0}, "work_function_of_the_upper_face_eV": 5.78}, "landing_from_below": {"height_A": -1.19, "nearest_neighbours_A": {"S": [2.4, 2.43, 2.48, 2.7], "Ta": [2.51, 2.66, 2.91, 3.2]}, "guest_hirshfeld_moment_muB": 0.0, "guest_bader_charge_e": 0.17, "largest_move_of_a_sheet_atom_A": 2.04, "cell_moment_muB": {"rev-vdW-DF2": 0.0, "r²SCAN+rVV10": 1.05, "RPBE": 0.0}, "work_function_of_the_upper_face_eV": 5.82}, "top_of_the_path": {"height_A": -0.99, "nearest_neighbours_A": {"S": [2.31, 2.41, 2.53], "Ta": [2.6, 2.62, 2.91, 3.12]}, "guest_hirshfeld_moment_muB": 0.0, "guest_bader_charge_e": 0.08, "sheet_bonds_opened": ["S–Ta from 2.38 to 3.26 Å", "S–Ta from 2.49 to 4.04 Å", "S–Ta from 2.49 to 3.21 Å"], "sheet_bonds_made": ["S–Ta from 3.89 to 2.65 Å"], "largest_move_of_a_sheet_atom_A": 1.88, "cell_moment_muB": {"rev-vdW-DF2": 0.0, "r²SCAN+rVV10": 0.73, "RPBE": 0.0}, "work_function_of_the_upper_face_eV": 5.71, "energy_of_bending_the_sheet_alone_eV": 3.73}, "path": {"about": "From above to below, in rev-vdW-DF2, without the finer mesh. Energies count from the landing from above, and the images' include the smearing's entropy.", "steps": [{"minimum_eV": 0.0, "height_A": 1.71, "nearest_neighbours_A": {"S": [2.39, 2.5, 2.76], "Ta": [2.47, 2.64, 3.02, 3.36]}}, {"hop": "not climbed, as it looked far lower than the highest"}, {"minimum_eV": 0.01, "height_A": 1.08, "nearest_neighbours_A": {"S": [2.39, 2.51, 2.52], "Ta": [2.54, 2.54, 2.83, 3.21]}}, {"hop": "climbed", "top_eV": 1.05, "images_height_A": [1.08, 1.13, 1.05, 0.97, 0.78, 0.38], "images_eV": [-0.01, -0.09, 0.42, 0.89, 1.06, 0.39], "images_cell_moment_muB": [0, 0, 0, 0, 0, 0], "its_dips_relaxed": [{"minimum_eV": -0.09, "height_A": 1.13, "nearest_neighbours_A": {"S": [2.4, 2.43, 2.48, 2.69], "Ta": [2.51, 2.66, 2.93, 3.19]}}]}, {"minimum_eV": 0.39, "height_A": 0.38, "nearest_neighbours_A": {"S": [2.37, 2.38, 2.38, 2.44], "Ta": [2.59, 3.0, 3.05, 3.13, 3.4]}}, {"hop": "not climbed, as it looked far lower than the highest"}, {"minimum_eV": 0.45, "height_A": 0.45, "nearest_neighbours_A": {"S": [2.25, 2.28, 2.41, 2.42], "Ta": [2.62, 2.9, 2.99, 3.22]}}, {"hop": "climbed", "top_eV": 1.27, "images_height_A": [0.45, 0.42, 0.26, 0.02, -0.02, 0.05], "images_eV": [0.45, 0.52, 0.61, 1.27, 1.19, 1.17], "images_cell_moment_muB": [0, 0, 0, 0, 0, 0]}, {"minimum_eV": 1.16, "height_A": 0.05, "nearest_neighbours_A": {"S": [2.4, 2.44, 2.49, 2.51, 2.51], "Ta": [2.66, 2.82, 2.83, 3.31]}}, {"hop": "climbed", "top_eV": 2.2, "images_height_A": [0.05, -0.08, -0.45, -0.99, -1.26, -1.27, -1.14, -1.19], "images_eV": [1.17, 1.56, 1.83, 2.21, 1.07, 0.05, -0.01, -0.09], "images_cell_moment_muB": [0, 0, 0, 0, 0, 0, 0, 0]}, {"minimum_eV": -0.1, "height_A": -1.19, "nearest_neighbours_A": {"S": [2.4, 2.43, 2.48, 2.7], "Ta": [2.51, 2.66, 2.91, 3.2]}}], "crosses_this_far_from_the_axis_A": 1.6, "higher_paths_tops_eV": [2.25]}, "structures": {"about": "Cartesian positions in Å, from rev-vdW-DF2, of the guest and of 24 of the sheet's atoms about its way.", "cell": [[13.302, 0.0, 0.0], [-6.651, 11.52, 0.0], [0.0, 0.0, 17.0]], "empty": ["Ta -1.92 1.11 -0.05", "S 0.00 0.00 -0.91", "Ta -3.37 3.79 0.00", "S -1.64 2.89 1.57", "S -1.68 2.93 -1.62", "Ta 1.60 -4.81 0.00", "Ta 0.00 -2.22 -0.06", "S 1.67 -2.86 1.57", "S 1.70 -2.92 -1.63", "Ta 1.93 1.11 -0.06", "S 3.31 -0.02 1.57", "S 3.38 -0.01 -1.63", "Ta 0.00 3.83 -0.02", "S 1.64 2.88 1.57", "S 1.68 2.93 -1.63", "Ta 3.33 -1.92 -0.02", "S -4.97 -2.87 1.56", "Ta -4.97 1.02 0.00", "S -3.32 -0.02 1.57", "S -3.37 -0.01 -1.62", "Ta -1.61 -4.81 0.00", "Ta -3.32 -1.92 -0.02", "S -1.67 -2.86 1.57", "S -1.70 -2.92 -1.63"], "landing_from_above": ["Re -0.95 -0.14 1.53", "Ta -1.79 0.97 -0.51", "S 0.03 -0.01 -1.84", "Ta -3.25 3.76 0.01", "S -1.50 2.56 1.47", "S -1.60 3.04 -1.73", "Ta 1.68 -4.80 0.03", "Ta 0.05 -1.89 -0.17", "S 1.62 -2.83 1.52", "S 1.73 -2.94 -1.64", "Ta 1.48 0.84 0.04", "S 3.22 -0.01 1.57", "S 3.28 0.05 -1.52", "Ta 0.00 3.85 0.01", "S 1.62 2.81 1.58", "S 1.69 2.86 -1.48", "Ta 3.28 -1.91 -0.03", "S -4.96 -2.85 1.61", "Ta -4.97 0.96 -0.04", "S -3.34 0.02 1.53", "S -3.49 -0.11 -1.79", "Ta -1.63 -4.77 0.08", "Ta -3.36 -1.89 -0.02", "S -1.58 -2.55 1.66", "S -1.69 -2.88 -1.56"], "landing_from_below": ["Re -0.54 -0.78 -1.07", "Ta -1.84 1.16 0.19", "S 0.05 -0.03 1.13", "Ta -3.36 3.89 -0.03", "S -1.62 3.08 1.61", "S -1.68 2.92 -1.56", "Ta 1.58 -4.80 0.02", "Ta -0.12 -2.50 0.71", "S 1.95 -2.92 1.76", "S 1.43 -2.60 -1.40", "Ta 1.67 0.99 -0.37", "S 3.28 0.06 1.34", "S 3.32 -0.04 -1.78", "Ta 0.00 3.93 -0.10", "S 1.65 2.82 1.34", "S 1.59 2.93 -1.78", "Ta 3.39 -1.90 -0.09", "S -5.06 -2.88 1.47", "Ta -4.90 0.97 -0.12", "S -3.38 -0.01 1.61", "S -2.84 -0.10 -1.69", "Ta -1.67 -4.94 0.02", "Ta -3.33 -1.93 0.00", "S -2.02 -3.08 1.87", "S -1.63 -2.92 -1.45"], "top_of_the_path": ["Re -0.81 -0.41 -1.17", "Ta -2.22 1.73 -0.75", "S -0.05 0.01 0.97", "Ta -3.68 4.03 0.79", "S -1.59 2.93 1.20", "S -1.38 3.06 -2.39", "Ta 1.61 -4.86 0.22", "Ta -0.07 -2.33 0.46", "S 1.84 -2.86 1.78", "S 1.63 -2.92 -1.36", "Ta 1.66 0.97 -0.45", "S 3.17 0.08 1.36", "S 3.35 -0.11 -1.75", "Ta 0.08 3.86 -0.43", "S 1.59 2.83 1.20", "S 1.78 2.92 -1.92", "Ta 3.38 -1.93 0.00", "S -4.99 -2.89 1.43", "Ta -5.18 0.85 0.17", "S -3.28 0.10 1.32", "S -3.06 -0.21 -2.00", "Ta -1.66 -4.86 -0.01", "Ta -3.32 -1.94 -0.13", "S -1.90 -3.00 1.73", "S -1.47 -2.81 -1.58"]}, "run_times": ["relaxation with rev-vdW-DF2 in our DFT code (3 atoms): 9 s on 8 vCPUs (AMD EPYC).", "starting structures, relaxed by the learned potential PET-MAD-S 1.6 (47 atoms): 53 s on 4 vCPUs (AMD EPYC).", "rev-vdW-DF2 relaxations in our DFT code, with searches for lower electronic states, 32 runs (47 to 48 atoms): 70 to 650 s each on 16 vCPUs (AMD EPYC, AMD EPYC 9755, Intel Xeon).", "a search for resting places and paths, by the learned potential PET-MAD-S 1.6 (48 atoms): 1,275 s on 8 vCPUs (AMD EPYC).", "rev-vdW-DF2 climbing elastic band in our DFT code, with a search for lower electronic states at its top, 7 runs (48 atoms): 309 to 784 s each on 16 vCPUs (AMD EPYC, Intel Xeon).", "single points in our DFT code, with searches for lower electronic states, by rev-vdW-DF2, r²SCAN+rVV10, RPBE, 7 runs (1 to 48 atoms): 68 to 2,859 s each on 16 vCPUs (AMD EPYC, AMD EPYC 9755, Intel Xeon).", "single points in our DFT code, with searches for lower electronic states, by rev-vdW-DF2 (47 atoms): 120 s on 16 vCPUs (Intel Xeon).", "rev-vdW-DF2 relaxation of the solid metal in our DFT code (2 atoms): 13 s on 8 vCPUs (Intel Xeon)."]}